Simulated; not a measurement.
{"compound": "Zr(C17H33N2Si2)(Me)", "formula": "C18H36N2Si2Zr", "g_per_mol": 427.9, "ligands_with_charges_guessed_from_their_bond_lengths": {"C17H33N2Si2": "CC(C)(C)[N-][Si](C)(C)c1cc[c-]([Si](C)(C)[N-]C(C)(C)C)c1, bound by 5 C and 2 N", "Me": "[CH3-], bound by 1 C"}, "crystal": "The start is a measured structure (at 200 K, Cano et al., 2005, doi:10.1021/om048984e; COD 1100798). As it's used here, it's in P2_1/c and is made of molecules, with 4 C18H36N2Si2Zr in a primitive cell.", "method": "Plane-wave PAW DFT in VASP 6.6.1, at 520 eV, without spin–orbit coupling. rev-vdW-DF2 relaxed the crystal, with its cell and in its starting symmetry unless a mode at Γ proved clearly unstable, and the free molecule. r²SCAN-D4, r²SCAN+rVV10 and, in all but the dearest crystals, PBE0-D4 are single points on those structures. The compound is taken to stay this crystal and to evaporate whole: melting, other crystal forms, the loss of a ligand and decomposition weren't calculated, so a value doesn't show that it can be sublimed. Each molecule is in a cube that keeps it over 9 Å from its images, with a dipole correction. The crystal's k-mesh is 2×2×1 for its energies, in a primitive cell of 11.1×13.9×15.0 Å, and repeats over at least 10.5 Å for its relaxation. PBE0's exact exchange is cut off at 7 Å in both phases. No larger or smaller molecule was tried in the vapour. Its vibrations weren't calculated, so it has no vapour pressure, and the crystal's stability is untested.", "known_errors": ["In a check against measurements, rev-vdW-DF2 met our marks for enthalpies and temperatures, but missed our mark for changes between like compounds. They're mostly halides, carbonyls, cyclopentadienyls and β-diketonates, with no amide or alkoxide. Some vibrations, single points and gases' shapes were redone after its first scores.", "On 69 measured crystals the enthalpy's mean error was 13% in rev-vdW-DF2, 13% in r²SCAN-D4, 19% in r²SCAN+rVV10 and 11% in PBE0-D4, with biases of +8%, +3%, +17% and +3%. Part of that is the measurements', as two of one compound differ by 13% on average, in the 39 that have several. In rev-vdW-DF2 the change between 92 like pairs was off by 14 kJ/mol (81% of its mean size), with the right sign in 40 of the 53 changes of 10 kJ/mol or more.", "On 29, the kelvins at which a measured pressure is reached were off by 8%, 12%, 8% and 12%, in that order of methods, and the pressures by a mean 1.0, 1.6, 1.0 and 1.7 powers of ten. For the 16 metal-organics, hypothetical packings included, log10 of the calculated pressure over the measured one averaged +1.2, +1.9, +0.1 and +2.4, and 9 M(acac)3's entropies of sublimation were 12 to 20% too high, which r²SCAN+rVV10's high enthalpies offset.", "Hypothetical packings were off by 24% in 25 enthalpies and 15% in 6 temperatures, in rev-vdW-DF2. The worst temperature, ZrBr4's, was off by -44%.", "A second DFT program, our DFT code, repeated 44 early crystals' static energies on the same structures. It differed by a mean 1.5% in r²SCAN+rVV10, but was always lower in rev-vdW-DF2: by 4 to 7% for compounds with carbon, and by up to 18% for halides.", "In small crystals, 680 eV (six tested) or finer grids (five) moved the static energies by 0.6% at most. Another 3 Å on the least vacuum and the mesh's least repeat (eleven) moved them by up to 0.3%, or 2% in SbI3. A larger cell for the vibrations moved six crystals' entropies by up to 1.6%, and their lowest optical modes by up to 7%, but in 39 whose first cell had forces of over 0.04 eV/Å it moved the entropy by up to 6%, and in 17 of those a low mode by 10 to 58%. ", "For a random 30 early molecules of over 35 atoms, a longer search of the gas's shapes, from another seed, gained at most 0.6 kJ/mol (0.3% of the static energy). "], "spin": {"net_unpaired_electrons": "0", "about": "No other spin of the crystal's own molecule was calculated."}, "sublimation": [{"change": "Zr(C17H33N2Si2)(Me), crystal → Zr(C17H33N2Si2)(Me), gas", "static_energy_kJ_per_mol": {"rev-vdW-DF2": 125.0, "r²SCAN-D4": 106.4, "r²SCAN+rVV10": 125.1, "PBE0-D4": 103.6, "range": "21.5 kJ/mol, 19% of their mean size"}, "enthalpy_at_298_K_kJ_per_mol_guessed_as_2RT_less": {"rev-vdW-DF2": 120.0, "r²SCAN-D4": 101.4, "r²SCAN+rVV10": 120.1, "PBE0-D4": 98.6, "range": "21.5 kJ/mol, 20% of their mean size"}}], "parts_of_the_first_static_energy_kJ_per_mol": {"parting_the_rigid_molecules_in_rev-vdW-DF2": 128.7, "their_relaxing_in_the_gas_in_rev-vdW-DF2": -3.8, "the_D4_term_of_r²SCAN-D4": 78.6, "the_D4_term_of_PBE0-D4": 122.2}, "in_rev-vdW-DF2": {"mean_bonds_Å": {"measured": {"Zr–N": 2.117, "Zr–C": 2.439}, "relaxed_crystal": {"Zr–N": 2.128, "Zr–C": 2.441}, "gas": {"Zr–N": 2.129, "Zr–C": 2.441}}, "crystal": {"density_g_per_cm3": 1.295, "short_contacts_between_molecules_Å": {"C···C": 3.09, "C···H": 2.72, "H···H": 2.23}, "space_group": "P2_1/c", "hall_symbol": "-P 2ybc", "cell_Å_and_degrees": [11.066, 13.851, 15.722, 90.0, 114.398, 90.0], "fractional_sites": "Zr 0.5201 0.0819 0.2603; Si 0.2227 0.1288 0.1864; Si 0.7309 0.1617 0.4436; N 0.3480 0.1311 0.1456; N 0.7140 0.1420 0.3291; C 0.4629 0.1297 0.0431; C 0.3168 0.2686 0.0382; C 0.2172 0.1064 0.9752; C 0.8160 0.0855 0.2251; C 0.7864 0.2639 0.2457; C 0.9566 0.1674 0.3732; C 0.3346 0.1586 0.0516; C 0.8163 0.1645 0.2940; C 0.1002 0.0272 0.1374; C 0.1299 0.2449 0.1772; C 0.7598 0.2911 0.4839; C 0.8514 0.0789 0.5344; C 0.5491 0.9255 0.2282; C 0.3919 0.0095 0.3452; C 0.5246 0.0201 0.4118; C 0.4422 0.1702 0.3603; C 0.3383 0.1029 0.3108; C 0.5589 0.1206 0.4220; H 0.4792 0.0511 0.0527; H 0.5483 0.1683 0.0962; H 0.4612 0.1494 0.9747; H 0.4020 0.3055 0.0925; H 0.2260 0.2928 0.0445; H 0.3105 0.2909 0.9692; H 0.2283 0.0275 0.9842; H 0.2109 0.1250 0.9051; H 0.1223 0.1272 0.9773; H 0.7182 0.0782 0.1659; H 0.8417 0.0152 0.2611; H 0.8884 0.1017 0.1956; H 0.8606 0.2839 0.2187; H 0.6874 0.2647 0.1870; H 0.7871 0.3197 0.2959; H 0.9655 0.2245 0.4244; H 0.0311 0.1828 0.3453; H 0.9820 0.0975 0.4096; H 0.0161 0.0476 0.0720; H 0.0593 0.0051 0.1877; H 0.1485 0.9637 0.1226; H 0.0670 0.2639 0.1042; H 0.1978 0.3057 0.2093; H 0.0640 0.2370 0.2137; H 0.8563 0.3187 0.4896; H 0.6818 0.3387 0.4355; H 0.7586 0.2977 0.5534; H 0.8320 0.0035 0.5098; H 0.8372 0.0838 0.5998; H 0.9562 0.0948 0.5511; H 0.6304 0.8914 0.2881; H 0.5780 0.9252 0.1686; H 0.4604 0.8795 0.2098; H 0.3407 0.9409 0.3210; H 0.5915 0.9612 0.4477; H 0.4376 0.2474 0.3443"}, "gas": {"Zr(C17H33N2Si2)(Me)": {"search": "The learned potential OrbMol-v2 relaxed 24 shaken starts, with any groups turned, and no other isomer tried. DFT relaxed the shape that it has in the crystal's start, and the potential's lowest. They ended within 0.3 kJ/mol.", "ligand_atoms_at_bonding_distance": "Zr has 6 C and 2 N", "dipole_D": 1.83, "structure_Å": "Zr -0.434 0.409 -0.180; Si -0.995 -2.288 -1.550; Si 2.377 1.642 -0.101; N -1.253 -1.543 0.015; N 1.039 1.393 1.005; C -2.302 -1.049 2.164; C -0.962 -3.140 1.882; C -3.196 -2.905 0.757; C -0.365 2.256 2.839; C 1.430 0.540 3.288; C 2.024 2.905 2.738; C -1.919 -2.159 1.177; C 1.036 1.764 2.440; C -2.533 -2.492 -2.615; C -0.044 -3.911 -1.527; C 3.956 0.720 0.348; C 2.790 3.430 -0.516; C -2.197 1.825 -0.395; C -0.437 0.367 -2.692; C 0.456 1.398 -2.303; C 1.299 -0.584 -1.563; C 0.065 -0.889 -2.219; C 1.549 0.823 -1.575; H -2.986 -0.325 1.694; H -1.396 -0.520 2.510; H -2.791 -1.454 3.065; H -0.040 -2.619 2.184; H -0.682 -3.965 1.212; H -1.431 -3.572 2.782; H -3.880 -2.230 0.220; H -3.721 -3.305 1.640; H -2.960 -3.756 0.098; H -1.135 1.488 2.664; H -0.637 3.144 2.248; H -0.403 2.519 3.908; H 1.418 0.777 4.365; H 0.735 -0.297 3.111; H 2.441 0.197 3.018; H 3.060 2.616 2.500; H 1.992 3.165 3.808; H 1.768 3.805 2.160; H -3.174 -3.320 -2.276; H -2.235 -2.703 -3.655; H -3.142 -1.574 -2.614; H -0.642 -4.734 -1.104; H 0.885 -3.833 -0.941; H 0.227 -4.194 -2.558; H 4.435 1.132 1.251; H 3.758 -0.347 0.534; H 4.683 0.792 -0.477; H 1.878 4.018 -0.703; H 3.403 3.454 -1.432; H 3.359 3.932 0.281; H -1.903 2.842 -0.710; H -2.680 1.920 0.598; H -2.968 1.468 -1.099; H -1.384 0.515 -3.211; H 0.302 2.463 -2.474; H 1.893 -1.310 -1.002"}}}, "run_times": ["r²SCAN single point on a molecule, to choose its spin, in VASP (59 atoms): 89 s on 16 vCPUs (AMD EPYC).", "rev-vdW-DF2 relaxation of a crystal and its cell in VASP (236 atoms): 1,735 s on 32 vCPUs (Intel Xeon).", "single points on a crystal, up to r²SCAN+rVV10, in VASP (236 atoms): 855 s on 32 vCPUs (Intel Xeon).", "single points on a crystal, up to PBE0, in VASP (236 atoms): 3,502 s on 32 vCPUs (AMD EPYC).", "rev-vdW-DF2 single point on a molecule in its crystal's shape, in VASP (59 atoms): 183 s on 16 vCPUs (AMD EPYC).", "a search of a molecule's shapes, with the learned potential OrbMol-v2 (59 atoms): 216 s on 8 vCPUs (AMD EPYC).", "rev-vdW-DF2 relaxation of a molecule in VASP, 2 runs (59 atoms): 1,182 to 1,518 s each on 16 vCPUs (AMD EPYC).", "single points on a molecule, up to r²SCAN+rVV10, in VASP (59 atoms): 604 s on 16 vCPUs (AMD EPYC).", "single points on a molecule, up to PBE0, in VASP (59 atoms): 801 s on 16 vCPUs (AMD EPYC)."]}